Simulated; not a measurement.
{"material": "amorphous B₄₃Al₃₂Si₂₅ oxide", "nominal_atomic_percent": {"Al": 12.19, "B": 16.38, "O": 61.9, "Si": 9.52}, "how_its_cells_were_made": "The learned potential PET-MAD-S 1.6 cooled 6 melts of about 98 atoms (starting temperature 3800 to 4300 K) at 100 to 120 K/ps, with its pressure corrected to DFT's, to 45% of their starting temperature, and then to 300 K in a few ps. VASP, in r²SCAN+rVV10 without spin, then relaxed each glass's atoms and volume at 0 K. Springs kept the hot anions from pairing. So fast a quench leaves more disorder than a real glass has, and the composition may really crystallise or unmix.", "cell": "Number 3 of 6. One cell's values scatter about the glass's.", "atoms_in_the_cell": {"Al": 12, "B": 16, "O": 60, "Si": 9}, "structure": {"method": "A learned potential's quench, last relaxed in r²SCAN+rVV10 by our DFT code.", "cubic_cell_side_angstrom": 10.762, "positions_angstrom": {"Al": [[1.54, 10.12, 6.44], [2.15, 5.34, 4.57], [0.65, 2.63, 1.55], [0.76, 1.77, 7.52], [6.38, 8.94, 5.57], [6.37, 5.37, 10.04], [8.82, 7.96, 5.95], [4.25, 6.69, 8.68], [9.97, 10.72, 1.34], [1.71, 0.95, 3.32], [3.11, 1.68, 0.14], [6.7, 6.48, 1.78]], "B": [[8.57, 4.03, 3.8], [0.31, 9.7, 3.75], [0.77, 9.13, 10.29], [5.18, 10.56, 1.04], [1.03, 6.86, 9.43], [5.18, 0.48, 9.38], [3.71, 4.18, 9.94], [9.81, 9.99, 7.49], [2.9, 8.07, 10.34], [2.85, 7.5, 6.43], [6.67, 6.63, 7.23], [8.08, 3.28, 9.54], [7.75, 5.6, 5.33], [5.4, 8.24, 0.0], [3.06, 0.92, 8.29], [4.75, 7.7, 3.59]], "O": [[0.49, 10.47, 2.6], [7.54, 4.84, 4.19], [6.51, 0.32, 9.29], [10.19, 8.66, 3.78], [6.27, 7.24, 0.14], [2.04, 1.48, 1.51], [3.97, 6.99, 7.04], [3.12, 1.39, 4.15], [5.0, 6.71, 2.55], [8.81, 3.63, 10.67], [2.14, 9.26, 10.38], [4.4, 0.66, 8.31], [2.37, 0.87, 7.1], [9.0, 3.98, 2.48], [0.46, 5.65, 9.25], [2.35, 1.3, 9.37], [2.42, 8.75, 6.84], [0.58, 4.65, 4.77], [4.97, 2.26, 5.74], [6.81, 5.01, 0.94], [2.96, 7.39, 0.82], [7.22, 2.15, 1.68], [5.34, 0.46, 2.18], [0.26, 7.93, 9.8], [2.61, 4.22, 9.12], [5.49, 9.26, 0.92], [9.18, 3.24, 4.7], [2.4, 5.76, 2.85], [8.61, 10.36, 8.01], [2.2, 6.8, 5.48], [8.61, 9.99, 2.15], [5.04, 2.87, 3.17], [4.36, 8.2, 9.82], [1.1, 10.26, 4.72], [3.5, 8.2, 3.32], [7.17, 7.92, 6.84], [6.13, 6.5, 8.47], [2.42, 7.07, 9.34], [4.58, 0.48, 10.69], [6.82, 5.61, 6.35], [6.85, 1.28, 4.19], [10.0, 8.83, 6.83], [4.0, 3.15, 10.76], [0.42, 2.14, 5.89], [0.93, 3.76, 0.32], [7.89, 7.46, 2.59], [7.98, 9.05, 4.72], [5.57, 7.85, 4.58], [4.55, 5.28, 9.81], [9.82, 1.76, 1.31], [0.33, 3.08, 8.54], [7.1, 4.05, 9.09], [5.66, 10.42, 5.9], [7.2, 1.49, 6.85], [8.44, 2.03, 9.05], [0.17, 0.03, 7.53], [0.63, 2.43, 3.34], [10.67, 10.09, 10.68], [8.88, 6.35, 5.41], [3.27, 4.04, 4.84]], "Si": [[8.57, 2.95, 1.32], [7.67, 0.89, 8.26], [8.6, 8.76, 3.18], [6.13, 1.75, 2.81], [1.02, 4.13, 9.51], [6.14, 1.17, 5.68], [3.27, 6.92, 2.28], [0.05, 3.17, 4.75], [4.02, 2.7, 4.48]]}}, "density": {"method": "The volume that VASP's r²SCAN+rVV10 gave after the learned potential's quench.", "known_error": "It was 4% from the measured density (root mean square) in 45 oxide glasses and dense films.", "g_per_cm3": 2.28}, "thermal_conductivity": {"method": "Calculated by the harmonic theory of Allen and Feldman, in r²SCAN+rVV10 without spin, by our plane-wave PAW DFT code. That relaxed the cell's atoms again at its volume, to 0.003 eV/Å, and found its force constants by perturbation theory, at 500 eV and Γ. They were interpolated to 4×4×4 wavevectors, with the long-ranged forces of the Born charges. A mode's diffusivity sums its couplings to the others by the heat flux, and we gave that sum's delta function a Gaussian's standard deviation of 1.8 meV, which is four spacings of the lower half of the modes. The modes have Bose–Einstein statistics, and the structure is frozen at every temperature. Anharmonicity, the long free paths of sound waves, any electrons' heat and a film's interfaces are left out.", "known_error": "It usually reads low, and it failed its check on films. For about 55 bulk oxide glasses at room temperature, it gave a median 0.8 of the measured value, and 0.65 to 1.1 for eight in ten. About a quarter of those were measured as diffusivities, which we multiplied by our own heat capacities. For 19 oxide and nitride films the median was 0.8 too, but that range was 0.5 to 1.6, and it predicted the changes between one laboratory's films no better than assuming none. In–Zn and In–Ga–Zn oxides read 0.45 to 0.75, and no oxide of Hf or Zr could be checked. Other temperatures are nearly unchecked, and the cold values can be much lower still, as Si₃N₄'s was at 100 K.", "at_300_k_w_per_m_k": 0.749, "along_x_y_and_z_at_300_k_w_per_m_k": [0.702, 0.752, 0.792], "by_temperature_w_per_m_k": {"100 K": 0.373, "150 K": 0.513, "200 K": 0.614, "250 K": 0.69, "300 K": 0.749, "400 K": 0.831, "500 K": 0.886, "600 K": 0.923}}, "dielectric_response": {"method": "Perturbation theory in r²SCAN+rVV10 by our DFT code, on a shifted 2×2×2 mesh, with the ions' part from the harmonic modes at Γ. One soft mode can dominate that part in a cell.", "known_error": "These weren't themselves checked against measurements. In 356 oxide cells both constants were a median 2% above those of a method in VASP, whose static constant erred by about 25% against measured oxides. That one was 1.6 to 1.8 times too high for five of nine films with much La or Zr, and only 0.4 to 0.6 of the four highest measured constants, those of Nb₂O₅, SrTa₂O₆, LaLuO₃ and a bismuth borate.", "electronic_dielectric_constant": 2.3, "static_dielectric_constant": 4.67, "mean_born_charges_e": {"Al": 2.73, "B": 2.15, "O": -1.59, "Si": 3.15}}, "run_times": ["r²SCAN+rVV10 relaxation, perturbation theory with a field and Allen–Feldman sums in our DFT code (97 atoms): 245 s on 16 vCPUs (AMD EPYC)."]}